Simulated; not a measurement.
{"formula": "CaLaCrVO6", "space_group": "Pc", "property": "infrared spectrum", "method": {"name": "r²SCAN+U (U = 1 eV on Cr and 1 eV on V), from the harmonic vibrations at Γ and the Born charges, with those charges from Berry phases, and with the electronic permittivity in HSE06", "program": "dft", "known_error": "In our tests of r²SCAN on 200 measured infrared and Raman lines of 41 crystals, half of the frequencies were within 1.6% and nine in ten within 7%, soft ones worst, but no intensity was compared with a measurement; none of those tests was on a magnet."}, "notes": ["In our tests HSE06's electronic permittivity was 5% below the measured one in MnO, and 7 to 25% below PBEsol+U's in four oxides.", "By symmetry, the optical modes are 28A′ + 29A″, seen in both Raman and infrared spectra.", "Only a few kinds of bond are examined in naming a mode's motion, so it may also stretch others.", "The lines are at their harmonic, transverse frequencies. Stability away from Γ wasn't calculated. Intensities are areas, averaged over directions and for a mole of the formula as it's written. A relative one has the largest as 100. Brackets give the direction of the field that is absorbed. Only the main shares of the kinetic energy are given.", "The remaining notes are on the crystal's structure and ground state.", "In our tests on oxides, the gap in r²SCAN with a U missed measured ones by 0.5 eV on average, and was about as often too wide as too narrow.", "r²SCAN+U can choose the wrong magnetic order, or give one to a crystal that really has none."], "values": {"infrared_active_lines": 57, "strongest_line_cm-1": 351, "its_intensity_km_per_mol": 1997, "total_intensity_km_per_mol": 13576, "highest_polar_longitudinal_frequency_cm-1": 769, "lines": [{"frequency_cm-1": 93, "symmetry": "A′ (⊥ b)", "relative_intensity": 0, "raman_active": true, "kinetic_energy": "La 87%"}, {"frequency_cm-1": 105, "symmetry": "A″ (∥ b)", "relative_intensity": 2, "raman_active": true, "kinetic_energy": "La 81%"}, {"frequency_cm-1": 111, "symmetry": "A″ (∥ b)", "relative_intensity": 0, "raman_active": true, "kinetic_energy": "La 73%"}, {"frequency_cm-1": 131, "symmetry": "A′ (⊥ b)", "relative_intensity": 1, "raman_active": true, "kinetic_energy": "O 70%, Ca 16%"}, {"frequency_cm-1": 144, "symmetry": "A″ (∥ b)", "relative_intensity": 5, "raman_active": true, "kinetic_energy": "O 82%"}, {"frequency_cm-1": 156, "symmetry": "A″ (∥ b)", "relative_intensity": 6, "raman_active": true, "kinetic_energy": "O 43%, La 40%"}, {"frequency_cm-1": 157, "symmetry": "A′ (⊥ b)", "relative_intensity": 5, "raman_active": true, "kinetic_energy": "Ca 61%, La 17%"}, {"frequency_cm-1": 165, "symmetry": "A′ (⊥ b)", "relative_intensity": 8, "raman_active": true, "kinetic_energy": "La 46%, Ca 27%, O 16%"}, {"frequency_cm-1": 167, "symmetry": "A″ (∥ b)", "relative_intensity": 0, "raman_active": true, "kinetic_energy": "Ca 51%, O 29%"}, {"frequency_cm-1": 171, "symmetry": "A″ (∥ b)", "relative_intensity": 6, "raman_active": true, "kinetic_energy": "O 52%, Ca 34%"}, {"frequency_cm-1": 173, "symmetry": "A′ (⊥ b)", "relative_intensity": 11, "raman_active": true, "kinetic_energy": "O 33%, La 24%, Ca 22%"}, {"frequency_cm-1": 178, "symmetry": "A′ (⊥ b)", "relative_intensity": 19, "raman_active": true, "kinetic_energy": "O 37%, La 30%"}, {"frequency_cm-1": 185, "symmetry": "A″ (∥ b)", "relative_intensity": 0, "raman_active": true, "kinetic_energy": "O 39%, Cr 29%, V 18%"}, {"frequency_cm-1": 192, "symmetry": "A′ (⊥ b)", "relative_intensity": 14, "raman_active": true, "kinetic_energy": "Ca 44%, Cr 24%, O 18%"}, {"frequency_cm-1": 206, "symmetry": "A″ (∥ b)", "relative_intensity": 10, "raman_active": true, "kinetic_energy": "Ca 82%"}, {"frequency_cm-1": 216, "symmetry": "A″ (∥ b)", "relative_intensity": 2, "raman_active": true, "kinetic_energy": "Ca 59%, O 21%, La 16%"}, {"frequency_cm-1": 227, "symmetry": "A′ (⊥ b)", "relative_intensity": 8, "raman_active": true, "kinetic_energy": "Ca 69%, O 23%"}, {"frequency_cm-1": 245, "symmetry": "A″ (∥ b)", "relative_intensity": 0, "raman_active": true, "kinetic_energy": "V 58%, O 25%, Cr 15%"}, {"frequency_cm-1": 259, "symmetry": "A′ (⊥ b)", "relative_intensity": 2, "raman_active": true, "kinetic_energy": "O 90%"}, {"frequency_cm-1": 265, "symmetry": "A″ (∥ b)", "relative_intensity": 6, "raman_active": true, "kinetic_energy": "Cr 55%, O 38%"}, {"frequency_cm-1": 276, "symmetry": "A′ (⊥ b)", "relative_intensity": 7, "raman_active": true, "kinetic_energy": "O 77%"}, {"frequency_cm-1": 287, "symmetry": "A″ (∥ b)", "relative_intensity": 2, "raman_active": true, "kinetic_energy": "O 87%"}, {"frequency_cm-1": 292, "symmetry": "A′ (⊥ b)", "relative_intensity": 0, "raman_active": true, "kinetic_energy": "O 94%"}, {"frequency_cm-1": 300, "symmetry": "A″ (∥ b)", "relative_intensity": 1, "raman_active": true, "kinetic_energy": "O 80%"}, {"frequency_cm-1": 303, "symmetry": "A′ (⊥ b)", "relative_intensity": 55, "raman_active": true, "kinetic_energy": "O 57%, V 23%"}, {"frequency_cm-1": 318, "symmetry": "A′ (⊥ b)", "relative_intensity": 7, "raman_active": true, "kinetic_energy": "O 92%"}, {"frequency_cm-1": 323, "symmetry": "A″ (∥ b)", "relative_intensity": 78, "raman_active": true, "kinetic_energy": "O 61%, Cr 27%"}, {"frequency_cm-1": 335, "symmetry": "A″ (∥ b)", "relative_intensity": 0, "raman_active": true, "kinetic_energy": "O 69%"}, {"frequency_cm-1": 337, "symmetry": "A′ (⊥ b)", "relative_intensity": 4, "raman_active": true, "kinetic_energy": "O 76%"}, {"frequency_cm-1": 341, "symmetry": "A″ (∥ b)", "relative_intensity": 7, "raman_active": true, "kinetic_energy": "O 76%"}, {"frequency_cm-1": 349, "symmetry": "A″ (∥ b)", "relative_intensity": 2, "raman_active": true, "kinetic_energy": "O 91%"}, {"frequency_cm-1": 351, "symmetry": "A′ (⊥ b)", "relative_intensity": 100, "raman_active": true, "kinetic_energy": "O 53%, V 26%, Cr 20%"}, {"frequency_cm-1": 364, "symmetry": "A′ (⊥ b)", "relative_intensity": 44, "raman_active": true, "kinetic_energy": "O 46%, V 37%, Cr 17%"}, {"frequency_cm-1": 369, "symmetry": "A″ (∥ b)", "relative_intensity": 30, "raman_active": true, "kinetic_energy": "O 65%, V 22%"}, {"frequency_cm-1": 376, "symmetry": "A′ (⊥ b)", "relative_intensity": 3, "raman_active": true, "kinetic_energy": "Cr 38%, V 32%, O 29%"}, {"frequency_cm-1": 385, "symmetry": "A″ (∥ b)", "relative_intensity": 3, "raman_active": true, "kinetic_energy": "Cr 48%, V 45%"}, {"frequency_cm-1": 390, "symmetry": "A′ (⊥ b)", "relative_intensity": 36, "raman_active": true, "kinetic_energy": "O 46%, Cr 38%, V 16%"}, {"frequency_cm-1": 397, "symmetry": "A′ (⊥ b)", "relative_intensity": 18, "raman_active": true, "kinetic_energy": "O 50%, Cr 32%, V 19%"}, {"frequency_cm-1": 421, "symmetry": "A″ (∥ b)", "relative_intensity": 0, "raman_active": true, "kinetic_energy": "O 95%"}, {"frequency_cm-1": 433, "symmetry": "A′ (⊥ b)", "relative_intensity": 0, "raman_active": true, "kinetic_energy": "O 93%"}, {"frequency_cm-1": 442, "symmetry": "A′ (⊥ b)", "relative_intensity": 2, "raman_active": true, "kinetic_energy": "O 94%"}, {"frequency_cm-1": 451, "symmetry": "A′ (⊥ b)", "relative_intensity": 0, "raman_active": true, "kinetic_energy": "O 50%, V 26%, Cr 18%"}, {"frequency_cm-1": 456, "symmetry": "A″ (∥ b)", "relative_intensity": 2, "raman_active": true, "kinetic_energy": "O 55%, V 21%, Cr 20%"}, {"frequency_cm-1": 483, "symmetry": "A″ (∥ b)", "relative_intensity": 2, "raman_active": true, "kinetic_energy": "O 87%"}, {"frequency_cm-1": 507, "symmetry": "A″ (∥ b)", "relative_intensity": 2, "raman_active": true, "kinetic_energy": "O 92%", "motion": "stretches V–O and Cr–O"}, {"frequency_cm-1": 521, "symmetry": "A″ (∥ b)", "relative_intensity": 27, "raman_active": true, "kinetic_energy": "O 85%"}, {"frequency_cm-1": 525, "symmetry": "A′ (⊥ b)", "relative_intensity": 2, "raman_active": true, "kinetic_energy": "O 96%", "motion": "stretches Cr–O and V–O"}, {"frequency_cm-1": 540, "symmetry": "A′ (⊥ b)", "relative_intensity": 52, "raman_active": true, "kinetic_energy": "O 96%", "motion": "stretches Cr–O and V–O"}, {"frequency_cm-1": 542, "symmetry": "A″ (∥ b)", "relative_intensity": 4, "raman_active": true, "kinetic_energy": "O 79%"}, {"frequency_cm-1": 557, "symmetry": "A′ (⊥ b)", "relative_intensity": 3, "raman_active": true, "kinetic_energy": "O 100%", "motion": "stretches Cr–O and V–O"}, {"frequency_cm-1": 562, "symmetry": "A″ (∥ b)", "relative_intensity": 26, "raman_active": true, "kinetic_energy": "O 94%", "motion": "stretches Cr–O and V–O"}, {"frequency_cm-1": 571, "symmetry": "A″ (∥ b)", "relative_intensity": 2, "raman_active": true, "kinetic_energy": "O 98%", "motion": "stretches Cr–O and V–O"}, {"frequency_cm-1": 571, "symmetry": "A′ (⊥ b)", "relative_intensity": 50, "raman_active": true, "kinetic_energy": "O 95%", "motion": "stretches Cr–O and V–O"}, {"frequency_cm-1": 592, "symmetry": "A′ (⊥ b)", "relative_intensity": 3, "raman_active": true, "kinetic_energy": "O 100%", "motion": "stretches Cr–O and V–O"}, {"frequency_cm-1": 686, "symmetry": "A″ (∥ b)", "relative_intensity": 0, "raman_active": true, "kinetic_energy": "O 98%", "motion": "stretches Cr–O and V–O"}, {"frequency_cm-1": 742, "symmetry": "A″ (∥ b)", "relative_intensity": 0, "raman_active": true, "kinetic_energy": "O 100%", "motion": "stretches V–O and Cr–O"}, {"frequency_cm-1": 758, "symmetry": "A′ (⊥ b)", "relative_intensity": 0, "raman_active": true, "kinetic_energy": "O 100%", "motion": "stretches V–O and Cr–O"}]}, "structure": {"cell": {"a": 5.395, "b": 5.42, "c": 9.405, "beta": 124.64}, "sites": [["Ca", "2a", 0, 0.2127, 0], ["La", "2a", 0.4889, 0.2733, 0.4976], ["Cr", "2a", 0.7423, 0.2515, 0.2482], ["V", "2a", 0.2444, 0.2508, 0.7501], ["O", "2a", 0.0008, 0.4578, 0.7841], ["O", "2a", 0.0584, 0.0314, 0.2838], ["O", "2a", 0.4154, 0.4656, 0.2091], ["O", "2a", 0.4851, 0.0351, 0.72], ["O", "2a", 0.5637, 0.2613, 0.9982], ["O", "2a", 0.9312, 0.2325, 0.5005]], "relaxed_in": "r²SCAN+U (U = 1 eV on Cr and 1 eV on V)", "starting_structure": "a calculated one from the Materials Project"}, "ground_state": {"method": "r²SCAN+U", "program": "dft", "energy_above_hull_meV_per_atom": 11, "magnetic_order": "antiferromagnetic"}, "notes_on_the_results": {"notes": ["The Born charges, as means over directions and each element's atoms, are 2.50 for Ca, 4.32 for La, 3.70 for Cr, 6.02 for V and −2.76 for O. A line's dipole needn't follow from the mean Born charges, since their principal values run from −4.74 to −1.56 for O."]}, "run_times": {"this_property": ["r²SCAN+U finite-difference Γ-point phonons with their ground state (40 atoms, 60 k-points, spin-polarised): 21 min on one H100 GPU.", "r²SCAN+U single point with Berry-phase polarisation, 15 runs (40 atoms, 100 k-points, spin-polarised): 45 to 61 s each on one H100 GPU, summing to 14 min.", "r²SCAN+U single point with Berry-phase polarisation, 46 runs (40 atoms, 100 k-points, spin-polarised): 7.0 to 20 min each on 16 vCPUs, summing to 8.3 h.", "HSE06 single point (40 atoms, 16 k-points, spin-polarised): 25 min on 16 vCPUs (AMD EPYC).", "HSE06 DFPT permittivity and Born charges with their ground state (40 atoms, 16 k-points, spin-polarised): 2.2 h on 32 vCPUs (AMD EPYC).", "Together these used 210 vCPU-hours and 35 min of an H100."]}}